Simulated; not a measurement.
{"formula": "Mg(H2PO4)2·2H2O", "space_group": "P2_1/c", "property": "one free layer's structure and bands, and the energy to peel it off the crystal", "method": {"name": "r²SCAN+rVV10, with HSE06 for the gap that is marked so", "program": "dft", "known_error": "In our tests its exfoliation energies lay within the wide scatter of measurements for three crystals and 35% under the one measurement for a fourth, the gaps of 11 monolayers were on average a fifth narrower than tunnelling spectra give on a substrate (which itself narrows them), and the ionisation energies of three dichalcogenides were within 0.15 eV of the usual values on a substrate, so that with the narrow gaps their affinities came out 0.4 to 0.6 eV too large, while wide-gap BN's ionisation energy was 1.5 eV too small. Those tests were all without HSE06."}, "notes": ["Energies are for each Å² that the layer has in the crystal.", "The layers touch through hydrogen atoms and may be held by hydrogen bonds, which hold none of the crystals in our tests.", "X lies along the layer's a, and Y along its b.", "The layer's values leave out spin–orbit coupling.", "The shortest contact between the crystal's layers is H–O.", "The layer was relaxed with about 14 Å of vacuum between its images, keeping its symmetry, and wasn't tested for distortions or unstable vibrations. Its cell is converged to about 0.3% by its stress, with any steps made between relaxations in fixed cells.", "The space group and the ground state are the bulk crystal's, as are the sizes of the errors in the later notes, though their warnings about the method hold for the layer too.", "The remaining notes are on the crystal's structure and ground state.", "The gap in r²SCAN+rVV10 is typically 20 to 30% too narrow, by our tests."], "caution": "Some of these results are doubtful; see the notes after them.", "structure": {"free_layer": {"layer_group_in_its_standard_setting": "p2_1/b11", "cell": {"a": 8.25, "b": 9.516, "gamma": 90.0}, "columns": ["element", "x", "y", "height_Å"], "atoms": [["Mg", 0.0, 0.5, 0.0], ["Mg", 0.5, 0.0, 0.0], ["H", 0.0015, 0.4353, -2.488], ["H", 0.5015, 0.0647, -2.488], ["H", 0.3212, 0.041, -2.095], ["H", 0.8212, 0.459, -2.095], ["H", 0.0652, 0.0111, -1.219], ["H", 0.5652, 0.4889, -1.219], ["H", 0.0671, 0.7764, -0.88], ["H", 0.5671, 0.7236, -0.88], ["H", 0.4329, 0.2764, 0.88], ["H", 0.9329, 0.2236, 0.88], ["H", 0.4348, 0.5111, 1.219], ["H", 0.9348, 0.9889, 1.219], ["H", 0.1788, 0.541, 2.095], ["H", 0.6788, 0.959, 2.095], ["H", 0.4985, 0.9353, 2.488], ["H", 0.9985, 0.5647, 2.488], ["P", 0.1616, 0.1898, -0.073], ["P", 0.6616, 0.3102, -0.073], ["P", 0.3384, 0.6898, 0.073], ["P", 0.8384, 0.8102, 0.073], ["O", 0.4298, 0.0014, -2.026], ["O", 0.9298, 0.4987, -2.026], ["O", 0.1242, 0.0999, -1.386], ["O", 0.6242, 0.4001, -1.386], ["O", 0.4794, 0.6497, -0.944], ["O", 0.9794, 0.8503, -0.944], ["O", 0.1782, 0.6437, -0.506], ["O", 0.6782, 0.8563, -0.506], ["O", 0.1533, 0.3418, -0.43], ["O", 0.6533, 0.1582, -0.43], ["O", 0.3467, 0.8418, 0.43], ["O", 0.8467, 0.6582, 0.43], ["O", 0.3218, 0.1437, 0.506], ["O", 0.8218, 0.3563, 0.506], ["O", 0.0206, 0.1497, 0.944], ["O", 0.5206, 0.3503, 0.944], ["O", 0.3758, 0.5999, 1.386], ["O", 0.8758, 0.9001, 1.386], ["O", 0.0702, 0.5013, 2.026], ["O", 0.5702, 0.9987, 2.026]], "relaxed_in": "r²SCAN+rVV10"}, "bulk_crystal": {"cell": {"a": 5.225, "b": 9.89, "c": 8.53, "beta": 123.78}, "sites": [["Mg", "2a", 0, 0, 0], ["H", "4e", 0.1164, 0.2182, 0.5046], ["H", "4e", 0.4021, 0.5759, 0.3361], ["H", "4e", 0.4153, 0.0465, 0.7287], ["H", "4e", 0.4659, 0.6125, 0.1055], ["P", "4e", 0.1019, 0.714, 0.8425], ["O", "4e", 0.0069, 0.163, 0.8519], ["O", "4e", 0.1288, 0.1614, 0.6063], ["O", "4e", 0.1246, 0.6336, 0.3622], ["O", "4e", 0.4229, 0.6471, 0.9834], ["O", "4e", 0.4681, 0.0355, 0.2036]], "relaxed_in": "r²SCAN+rVV10", "starting_structure": "a calculated one from the Materials Project"}}, "values": {"exfoliation_energy_meV_per_Å2": 32.3, "exfoliation_energy_meV_per_atom": 65, "exfoliation_energy_without_relaxing_the_layer_meV_per_Å2": 63.6, "layer_band_gap_eV": 6.24, "layer_gap_is_direct": null, "layer_least_direct_gap_eV": 6.26, "layer_least_direct_gap_at": "Γ", "layer_band_gap_hse06_eV": 7.1, "layer_ionisation_energy_eV": 7.28, "layer_electron_affinity_eV": 1.03, "layer_magnetic_order": "none", "layer_thickness_between_outermost_nuclei_Å": 4.98, "layer_strain_when_freed_percent": {"least": -3.8, "greatest": -3.3}, "layer_spacing_in_the_crystal_Å": 4.34, "shortest_contact_between_layers_Å": 1.65}, "ground_state": {"method": "r²SCAN+rVV10", "program": "dft", "energy_above_hull_meV_per_atom": 0, "magnetic_order": "none"}, "notes_on_the_results": {"notes": ["The layer changes its shape when it's freed, with atoms moving by up to 1.4 Å.", "The layer's gap comes out indirect, with its valence top at a point 0.8 of the way from Γ to X and its conduction bottom at Γ, but by under 0.1 eV, too little for the method to settle.", "In HSE06, by the DFT code, at the same positions and without spin–orbit coupling, the layer's gap is 7.10 eV, direct or nearly so. The crystal's gap in HSE06 is 7.66 eV.", "The lowest empty level lies so near the vacuum's that it may be a diffuse state, which spreads out from the layer's faces. Its depth, and so the gap and the affinity, can depend much on the functional."]}, "run_times": {"this_property": ["r²SCAN+rVV10 single point, 11 runs (42 atoms): from 8 s to 15 s (both of those: 63 k-points) on 16 vCPUs (AMD EPYC), summing to 2.2 min.", "r²SCAN+rVV10 relaxation in a fixed cell, 7 runs (42 atoms): from 15 s (9 k-points, cell with vacuum, 7 steps) to 44 s (63 k-points, 14 steps) on 16 vCPUs (AMD EPYC), summing to 3.1 min.", "r²SCAN+rVV10 single point with band energies, 2 runs (42 atoms, 9 k-points, cell with vacuum): 26 s (bands at 20 k-points) and 31 s (bands at 46 k-points) on 16 vCPUs (AMD EPYC).", "HSE06 single point with band energies (42 atoms, 4 k-points, bands at 2 k-points, cell with vacuum): 46 s on 32 vCPUs (AMD EPYC).", "HSE06 single point with band energies (42 atoms, 20 k-points, bands at 1 k-point): 29 s on 16 vCPUs (AMD EPYC).", "Together these used 2.2 vCPU-hours."]}}